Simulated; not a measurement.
{"formula": "BaSrAuZn", "space_group": "F-43m", "property": "optical response and colour of a metal", "method": {"name": "r²SCAN", "program": "dft", "known_error": "In our tests on 21 metals, its reflectance near 633 nm missed the measured one by 4 percentage points in the median, but by 19 to 28 in copper, TiN and AuAl₂, and in an earlier test by 38 in VN."}, "notes": ["The spectrum is that of independent particles, without local fields or spin–orbit coupling. The free electrons' damping isn't calculated, but taken as 0.1 eV. The transitions between bands are smeared by 0.1 eV, and their lifetimes, which would smooth peaks and dips, are left out.", "A reflectance is a flat surface's at normal incidence, and the colour is that of its mirror reflection in daylight. They and ε are means over polarisations. The film is free-standing and has that mean ε, and the sunlight is AM1.5G. The sphere is far smaller than the wavelength, and a value for a range is a mean over photon energy. The dip is the lowest clear local minimum from 390 to 750 nm, and its place is only rough.", "r²SCAN puts the filled d bands of Au too high, so any transitions from them begin too low, in a true metal by some tenths of an eV.", "The lowest plasmon is taken as the first energy at which ε₁ rises through zero with an ε₂ under 2, or under 5 if that zero is sharp. The strongest peak of energy loss can lie far higher."], "values": {"unscreened_plasma_energy_of_free_electrons_eV": 4.61, "lowest_plasmon_eV": 3.05, "interband_onset_eV": null, "width_of_clear_window_above_plasmon_eV": 0.0, "reflectance_percent": {"450 nm": 44, "550 nm": 57, "633 nm": 57, "650 nm": 57}, "permittivity_at_633_nm": {"ε1": -5.4, "ε2": 8.9}, "dip_in_reflectance": {"wavelength_nm": 390, "reflectance_percent": 18}, "interband_ε2": {"0.5 eV": 76, "0.75 eV": 25, "1 eV": 16, "1.25 eV": 11, "1.5 eV": 9.1, "2 eV": 8.5, "3 eV": 2.8, "5 eV": 4.0}, "plasmonic_quality_−ε1/ε2_at_633_nm": 0.61, "colour_CIELAB": {"L*": 80, "a*": -4, "b*": 12, "C*": 13}, "sunlight_absorbed_by_an_opaque_piece_percent": 37, "daylight_through_a_10_nm_film_percent": 49, "absorption_of_a_small_sphere_in_water_um2_per_um3": {"400 to 700 nm": 44, "700 to 1350 nm": 8.5}, "mean_interband_ε2_from_800_to_2500_nm": 21}, "structure": {"cell": {"a": 7.878}, "sites": [["Ba", "4a", 0, 0, 0], ["Sr", "4b", 0.5, 0.5, 0.5], ["Au", "4c", 0.25, 0.25, 0.25], ["Zn", "4d", 0.75, 0.75, 0.75]], "relaxed_in": "r²SCAN", "starting_structure": "a calculated one from the Alexandria database"}, "ground_state": {"method": "r²SCAN", "program": "dft", "energy_above_hull_meV_per_atom": 88, "magnetic_order": "none"}, "notes_on_the_results": {"notes": ["With the transitions between bands, the lowest plasmon lies at 3.05 eV, where the mean ε₁ rises through zero and ε₂, with the free electrons' part, is 2.9. With such a loss a zero counts only if its width is under a fifth of its energy, and this one's width is 0.47 eV.", "Up to 8 eV, the mean ε₂ of the transitions between bands has local peaks of 6.4 at 3.5 eV, 6.2 at 4.6 eV and 3.9 at 6.9 eV. It is already over 1 at 0.3 eV, the lowest energy that is looked at, so no onset is given. It is over 1 at the plasmon, so no clear window, in which it would stay under 1, opens there.", "Between 0.5 and 5 eV, a small sphere of it in water absorbs with its most prominent peak at 2.88 eV, where its cross-section for each volume is 70 μm² per μm³ and ε is −1.7 + 3.5i. By 5 eV that cross-section has risen further, to 99. The sphere's plasmon needs ε₁ near −3.5 and a small ε₂."]}, "run_times": {"this_property": ["r²SCAN single point with independent-particle optics (4 atoms, 8×8×8 k-mesh, 71 bands, k·p interpolation between the k-points): 44 s on 4 vCPUs (Intel Xeon)."]}}